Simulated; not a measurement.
{"material": "amorphous Ti₀.₉Nd₀.₁O₁.₉₅ on InGaAs₂", "family": "amorphous insulators on silicon, germanium and other cubic channels", "design": {"channel": "InGaAs2", "host": "Ti", "guest": "Nd", "share": 0.1, "nitrogen": 0}, "what": "one cell of amorphous Ti₀.₉Nd₀.₁O₁.₉₅", "formula": "Nd4Ti31O68", "method": "Quenched from the melt with the learned potential PET-MAD, which also gave the vibrations, and relaxed with its cell in r²SCAN (our DFT code). The gap with vibrations is from one snapshot, so its difference from the gap at rest is noisy. A gap is at Γ. It passes over one filled level for every 20 anions, and up to as many empty ones that are spread over fewer than ten atoms. The number of empty levels that are passed over is 0 in r²SCAN, 0 in HSE06, and in dielectric-dependent PBE0 0 at rest and 3 in the snapshot. So those four gaps may not all end on the same level. With no empty level passed over in each, and the same filled ones, the gaps would be 3.39, 4.58, 5.09 and 4.39 eV. Our DFT code is version 0.2.0, and VASP is version 6.6.1, in our patched build r10. PET-MAD gives forces in two ways, as the gradient of its energy and by a quicker direct prediction, which needn't agree with it. This cell was quenched with the gradient, and the glasses in the method's own check against measurements with the direct forces. The optical permittivity is from r²SCAN in VASP.", "check_against_measurements": {"summary": "This method failed its check, against internal photoemission from one group on 12 channels and photoemission from seven groups on silicon. Between channels, a change in the insulator's conduction edge over the channel's valence edge was 0.68 eV off (root mean square), where 0.5 was allowed and predicting no change gives 0.70. A change of insulator was 0.69 eV off for electrons, against 0.64, and 0.87 for holes, against 0.92. Without silica, both were about twice as far off as predicting no change. Against internal photoemission, the conduction edges of insulators other than silica lay 0.5 eV too low on silicon, on average, and 0.5 eV too high on germanium. Barriers for holes were 0.7 eV too high on average, and Al₂O₃'s and HfO₂'s on silicon 0.9 to 2.3 eV too high. Nine of the alloy channels weren't compared, SiGe among them. The channel's gap, which the barrier for electrons subtracts, is unchecked, as are the density, the permittivity and the bonds.", "properties": {}}, "known_limit": "Where our DFT code holds a lanthanide's 4f shell in the core, it uses pslibrary's PAW files with an added f projector. That projector was set by agreement with VASP, so a repeat in VASP isn't wholly independent.", "caveats": ["The learned potential treated Nd as La. DFT has Nd with its 4f shell in the core, so the edges leave out any 4f levels.", "By our own rule, a cell is partly crystallised if its cations' strongest Bragg peak is over half a perfect crystal's. Glassy ones have 0.15 to 0.4 of it, and some lie between.", "The hybrid's gaps of these glasses can miss those of real films by about 2 eV either way. Silica's is 9.9 eV against a measured 8.9 (Afanas'ev and Stesmans, 2000)."], "quench_ps": 14.1, "partly_crystallised": false, "density_g_cm3": 3.721, "optical_permittivity_zz": 4.482, "gap_ev": {"r2scan": 3.394, "hse06": 4.58, "dielectric_dependent_pbe0": 5.087, "dielectric_dependent_pbe0_with_vibrations": 4.693}, "cations": {"Nd": {"anions_around": 8.25, "median_bond_angstrom": 2.496}, "Ti": {"anions_around": 5.129, "median_bond_angstrom": 1.9}}, "largest_force_left_ev_angstrom": 0.034, "structure_from_learned_potential": {"lattice_angstrom": [[11.208, 0.0, 0.0], [0.0, 11.208, 0.0], [0.0, 0.0, 11.208]], "sites_fractional": [["Nd", 0.0575, 0.0631, 0.5869], ["O", 0.7508, 0.8235, 0.3132], ["Ti", 0.5022, 0.4148, 0.4432], ["Ti", 0.8483, 0.094, 0.1317], ["Ti", 0.6957, 0.7027, 0.4108], ["Ti", 0.2744, 0.3115, 0.0921], ["O", 0.5289, 0.1586, 0.1808], ["O", 0.9821, 0.2046, 0.7782], ["O", 0.6155, 0.0695, 0.4269], ["O", 0.1732, 0.5928, 0.988], ["O", 0.4473, 0.3961, 0.5988], ["O", 0.4772, 0.9139, 0.5471], ["Ti", 0.9849, 0.6204, 0.269], ["O", 0.5011, 0.8703, 0.1413], ["Ti", 0.152, 0.8323, 0.3013], ["O", 0.6261, 0.3038, 0.3737], ["O", 0.9017, 0.9338, 0.499], ["Ti", 0.3648, 0.517, 0.1955], ["O", 0.0316, 0.4726, 0.8179], ["Ti", 0.2176, 0.7352, 0.0602], ["Nd", 0.62, 0.2755, 0.0314], ["Ti", 0.5819, 0.0294, 0.5933], ["O", 0.1688, 0.3499, 0.9707], ["O", 0.1237, 0.9964, 0.3642], ["O", 0.0967, 0.8021, 0.9375], ["O", 0.6265, 0.6596, 0.0597], ["Ti", 0.0281, 0.5373, 0.6561], ["O", 0.2185, 0.8826, 0.1604], ["O", 0.8505, 0.9139, 0.9061], ["O", 0.9312, 0.9521, 0.1803], ["O", 0.8674, 0.5678, 0.6625], ["Ti", 0.6729, 0.9879, 0.9032], ["O", 0.8449, 0.3358, 0.3681], ["O", 0.5425, 0.0875, 0.9046], ["Ti", 0.2181, 0.8971, 0.8399], ["Ti", 0.7596, 0.573, 0.0551], ["O", 0.5384, 0.7322, 0.3744], ["O", 0.6972, 0.1736, 0.5941], ["O", 0.4315, 0.3973, 0.1125], ["Ti", 0.7349, 0.451, 0.3264], ["Ti", 0.8788, 0.9148, 0.3257], ["O", 0.529, 0.3112, 0.834], ["Ti", 0.9468, 0.0576, 0.859], ["O", 0.8007, 0.3619, 0.7447], ["O", 0.3818, 0.6707, 0.5729], ["Ti", 0.4823, 0.4428, 0.7605], ["O", 0.4667, 0.1292, 0.6613], ["O", 0.8831, 0.0273, 0.6951], ["O", 0.2486, 0.1346, 0.5238], ["O", 0.909, 0.5944, 0.1276], ["Ti", 0.0046, 0.3486, 0.4295], ["Ti", 0.4061, 0.1671, 0.8376], ["O", 0.7307, 0.7653, 0.5513], ["O", 0.5902, 0.8523, 0.9181], ["O", 0.6928, 0.4623, 0.1744], ["O", 0.1386, 0.682, 0.2098], ["O", 0.3692, 0.661, 0.1109], ["Ti", 0.2225, 0.698, 0.6085], ["O", 0.8197, 0.5953, 0.3459], ["O", 0.3717, 0.2167, 0.988], ["O", 0.3123, 0.0307, 0.8585], ["Ti", 0.8196, 0.2083, 0.7059], ["Ti", 0.2221, 0.1227, 0.3475], ["O", 0.0848, 0.6494, 0.5415], ["O", 0.3615, 0.4955, 0.8491], ["O", 0.8185, 0.2536, 0.112], ["O", 0.8216, 0.091, 0.3162], ["O", 0.8316, 0.6519, 0.9016], ["O", 0.9708, 0.1172, 0.0095], ["Ti", 0.5047, 0.1516, 0.3353], ["O", 0.7721, 0.1428, 0.8524], ["Ti", 0.1944, 0.4919, 0.8729], ["Nd", 0.3754, 0.0222, 0.0934], ["O", 0.2257, 0.8426, 0.6892], ["Ti", 0.8254, 0.8786, 0.6328], ["O", 0.9931, 0.7816, 0.3382], ["Ti", 0.7719, 0.5216, 0.785], ["O", 0.2283, 0.4386, 0.1888], ["O", 0.0536, 0.4015, 0.5743], ["O", 0.7588, 0.4461, 0.9502], ["Ti", 0.7652, 0.1918, 0.4344], ["O", 0.7157, 0.0402, 0.058], ["O", 0.6149, 0.5407, 0.7565], ["Ti", 0.422, 0.7863, 0.4671], ["O", 0.411, 0.5057, 0.3525], ["O", 0.0863, 0.9935, 0.8045], ["O", 0.9068, 0.2082, 0.5321], ["O", 0.9358, 0.7907, 0.7208], ["O", 0.0297, 0.483, 0.3365], ["O", 0.2608, 0.7953, 0.4171], ["O", 0.1053, 0.2398, 0.378], ["Nd", 0.9532, 0.3273, 0.9534], ["O", 0.6322, 0.5228, 0.4389], ["O", 0.3021, 0.2639, 0.7366], ["Ti", 0.9356, 0.779, 0.8801], ["O", 0.6749, 0.9499, 0.7], ["O", 0.2374, 0.1801, 0.1841], ["O", 0.1885, 0.5925, 0.7266], ["Ti", 0.3594, 0.2316, 0.5911], ["O", 0.4076, 0.2659, 0.4185], ["O", 0.3285, 0.8191, 0.9568], ["Ti", 0.5014, 0.7654, 0.0319], ["O", 0.3749, 0.0493, 0.3229]]}, "structure_after_r2scan": {"lattice_angstrom": [[11.026, -0.225, -0.076], [-0.225, 11.34, 0.151], [-0.076, 0.151, 11.244]], "sites_fractional": [["Nd", 0.0547, 0.064, 0.585], ["O", 0.7541, 0.8215, 0.3073], ["Ti", 0.4994, 0.4062, 0.4402], ["Ti", 0.8556, 0.0964, 0.1364], ["Ti", 0.6964, 0.6988, 0.4063], ["Ti", 0.2693, 0.3126, 0.0899], ["O", 0.5334, 0.1629, 0.1801], ["O", 0.9837, 0.2028, 0.7754], ["O", 0.6196, 0.0695, 0.4218], ["O", 0.1714, 0.5936, 0.9898], ["O", 0.4508, 0.3862, 0.597], ["O", 0.4685, 0.9163, 0.5339], ["Ti", 0.9856, 0.6273, 0.2708], ["O", 0.5038, 0.8776, 0.1317], ["Ti", 0.1532, 0.8448, 0.2939], ["O", 0.6253, 0.302, 0.3721], ["O", 0.907, 0.9351, 0.4981], ["Ti", 0.3634, 0.5165, 0.1951], ["O", 0.0212, 0.4754, 0.8192], ["Ti", 0.2191, 0.7342, 0.0611], ["Nd", 0.6098, 0.2976, 0.0404], ["Ti", 0.5782, 0.0272, 0.5873], ["O", 0.1569, 0.3504, 0.9714], ["O", 0.1255, 0.001, 0.3649], ["O", 0.0973, 0.8021, 0.9362], ["O", 0.6251, 0.6619, 0.0548], ["Ti", 0.0233, 0.542, 0.6555], ["O", 0.222, 0.888, 0.1511], ["O", 0.8538, 0.9106, 0.9084], ["O", 0.9475, 0.9625, 0.1882], ["O", 0.8603, 0.5639, 0.6609], ["Ti", 0.6753, 0.9951, 0.9253], ["O", 0.8487, 0.3367, 0.3675], ["O", 0.5455, 0.0947, 0.9321], ["Ti", 0.2196, 0.8969, 0.8405], ["Ti", 0.7583, 0.5794, 0.0511], ["O", 0.5362, 0.7249, 0.3712], ["O", 0.6974, 0.1739, 0.5892], ["O", 0.4307, 0.4009, 0.1132], ["Ti", 0.7367, 0.4503, 0.3263], ["Ti", 0.8843, 0.9156, 0.3275], ["O", 0.5305, 0.3117, 0.8402], ["Ti", 0.9526, 0.0551, 0.8575], ["O", 0.7998, 0.3509, 0.7535], ["O", 0.3756, 0.6737, 0.5728], ["Ti", 0.4748, 0.4354, 0.7589], ["O", 0.4716, 0.1218, 0.6716], ["O", 0.8812, 0.0247, 0.6945], ["O", 0.2526, 0.1202, 0.5327], ["O", 0.9037, 0.6154, 0.1289], ["Ti", 0.0128, 0.3535, 0.4304], ["Ti", 0.4121, 0.1663, 0.8467], ["O", 0.7332, 0.7557, 0.5468], ["O", 0.5895, 0.8578, 0.9087], ["O", 0.6924, 0.462, 0.1733], ["O", 0.1374, 0.6901, 0.2092], ["O", 0.3688, 0.6639, 0.1163], ["Ti", 0.2198, 0.7068, 0.6136], ["O", 0.8216, 0.5951, 0.3481], ["O", 0.3667, 0.2209, 0.9902], ["O", 0.3162, 0.0287, 0.874], ["Ti", 0.8204, 0.202, 0.703], ["Ti", 0.2287, 0.1284, 0.3534], ["O", 0.0794, 0.6573, 0.5434], ["O", 0.3528, 0.4858, 0.8442], ["O", 0.8124, 0.2487, 0.1037], ["O", 0.8294, 0.0935, 0.3174], ["O", 0.8264, 0.6489, 0.8964], ["O", 0.9711, 0.1175, 0.0066], ["Ti", 0.5079, 0.1519, 0.3338], ["O", 0.7725, 0.1279, 0.8499], ["Ti", 0.1849, 0.4947, 0.8757], ["Nd", 0.3776, 0.0306, 0.0977], ["O", 0.229, 0.8499, 0.6888], ["Ti", 0.8225, 0.8758, 0.6284], ["O", 0.9951, 0.7843, 0.3385], ["Ti", 0.7701, 0.5121, 0.7864], ["O", 0.2238, 0.438, 0.1837], ["O", 0.0529, 0.4108, 0.5748], ["O", 0.7599, 0.4452, 0.9536], ["Ti", 0.7703, 0.1912, 0.4313], ["O", 0.7255, 0.0175, 0.0769], ["O", 0.6113, 0.5333, 0.7564], ["Ti", 0.4215, 0.7833, 0.4605], ["O", 0.403, 0.4956, 0.3539], ["O", 0.091, 0.9958, 0.7991], ["O", 0.912, 0.2085, 0.533], ["O", 0.9326, 0.7918, 0.7212], ["O", 0.0327, 0.4879, 0.335], ["O", 0.2621, 0.7999, 0.4068], ["O", 0.1171, 0.2464, 0.3906], ["Nd", 0.9402, 0.3185, 0.9419], ["O", 0.6317, 0.5166, 0.4345], ["O", 0.3075, 0.2551, 0.7399], ["Ti", 0.9325, 0.7791, 0.8797], ["O", 0.6717, 0.938, 0.6762], ["O", 0.2371, 0.1843, 0.1885], ["O", 0.1818, 0.6022, 0.7325], ["Ti", 0.364, 0.2204, 0.5975], ["O", 0.4043, 0.2542, 0.4195], ["O", 0.3315, 0.812, 0.9514], ["Ti", 0.5014, 0.7737, 0.0262], ["O", 0.3742, 0.049, 0.3195]]}, "run_times": ["r²SCAN and HSE06 on the channel's crystal in our DFT code (8 atoms): 279 s on 16 vCPUs (AMD EPYC).", "melt and quench of the insulator on the channel with PET-MAD, 10 runs (230 atoms): 731 to 1,534 s each on 16 vCPUs (AMD EPYC, Intel Xeon).", "r²SCAN relaxation of the stack in our DFT code, 10 runs (230 atoms): 352 to 694 s each on 16 vCPUs (Intel Xeon).", "melt, quench and vibrations of the glass with PET-MAD, on its energy's gradient, 6 runs (103 atoms): 3,393 to 3,507 s each on 4 vCPUs (AMD EPYC).", "r²SCAN relaxation of the glass in our DFT code, 6 runs (103 atoms): 175 to 406 s each on 16 vCPUs (AMD EPYC, Intel Xeon).", "levels of the glass in our DFT code, once with HSE06 and twice with dielectric-dependent PBE0, 6 runs (103 atoms): 270 to 417 s each on 16 vCPUs (AMD EPYC)."]}